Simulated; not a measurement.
{"formula": "CaCr2O4", "space_group": "Cmcm", "property": "band gap", "method": {"name": "HSE06, without phonons or spin–orbit coupling", "program": "dft", "known_error": "In our tests on 44 magnetic insulators of 3d metals, HSE06 missed the measured gap, mostly an edge of absorption, by 0.7 eV on average, and was usually too wide."}, "notes": ["Whether the gap is direct is judged in the zone of the magnetic cell, which is twice as large as the crystal's primitive cell and folds its bands.", "Excitations within a partly filled d shell can absorb light far below this gap.", "The remaining notes are on the crystal's structure and ground state.", "r²SCAN+U can choose the wrong magnetic order, or give one to a crystal that really has none."], "structure": {"cell": {"a": 3, "b": 9.673, "c": 9.951}, "sites": [["Ca", "4c", 0, 0.1125, 0.25], ["Cr", "8f", 0, 0.3662, 0.0684], ["O", "4a", 0, 0, 0], ["O", "4c", 0, 0.4402, 0.25], ["O", "8f", 0, 0.264, 0.6061]], "relaxed_in": "r²SCAN+U (U = 1 eV on Cr)", "starting_structure": "a calculated one from the Alexandria database"}, "values": {"band_gap_eV": 4.27, "gap_type": "indirect, but nearly direct", "least_direct_gap_eV": 4.3, "sizes_of_the_largest_moments_within_atomic_spheres_μB": {"Cr": 2.42}}, "measured": ["Measured on CaCr2O4 (Pnma): ordered moment 2.88 μB (for Cr, 1.5 K, neutron powder diffraction)."], "ground_state": {"method": "r²SCAN+U", "program": "dft", "energy_above_hull_meV_per_atom": 53, "band_gap_eV": 2.77, "magnetic_order": "antiferromagnetic"}, "notes_on_the_results": {"notes": ["The remaining notes are on the crystal's structure and ground state.", "The crystal lies 53 meV per atom above another structure of this formula, a measured one (COD 2002210) in space group Pnma."]}, "run_times": {"this_property": ["HSE06 single point with band energies (28 atoms, 32 k-points, bands at 3 k-points, spin-polarised): 63 s on 16 vCPUs (AMD EPYC)."]}}